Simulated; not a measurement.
{"formula": "Rb3Cu3P2", "space_group": "R-3m", "property": "band gap", "method": {"name": "HSE06, without phonons or spin–orbit coupling, but for the values that name the coupling", "program": "dft", "known_error": "In our tests on 80 compounds of Cu or Ag, HSE06 missed the measured gap by 0.35 eV on average, and was usually too narrow."}, "notes": ["Coordinates of k are in the reciprocal axes of the conventional cell."], "structure": {"cell": {"a": 5.862, "c": 20.127}, "sites": [["Rb", "3a", 0, 0, 0], ["Rb", "6c", 0, 0, 0.4087], ["Cu", "9d", 0.5, 0, 0.5], ["P", "6c", 0, 0, 0.2388]], "relaxed_in": "r²SCAN+rVV10", "starting_structure": "a calculated one, made by putting other elements into a structure from the Materials Project or the Crystallography Open Database and relaxing it with the learned potential PET-OMat"}, "values": {"band_gap_eV": 2.12, "gap_type": "direct", "valence_top_at": "zone-boundary point k = (0, 0.5, 1)", "conduction_bottom_at": "zone-boundary point k = (0, 0.5, 1)", "least_direct_gap_eV": 2.12, "band_gap_with_spin_orbit_eV": 2.12}, "ground_state": {"method": "r²SCAN+rVV10", "program": "dft", "energy_above_hull_meV_per_atom": 0, "band_gap_eV": 1.56, "magnetic_order": "none"}, "notes_on_the_results": {"notes": ["Spin–orbit coupling doesn't change the gap in r²SCAN on this structure, and so is taken not to change HSE06's."]}, "run_times": {"this_property": ["HSE06 single point with band energies (8 atoms, 4×4×4 k-mesh, bands at 1 k-point): 8 s on 16 vCPUs (AMD EPYC).", "r²SCAN single point, 2 runs (8 atoms): 8 s (4×4×4 k-mesh) and 13 s (200 k-points) on 4 vCPUs (Intel Xeon).", "r²SCAN single point with band energies, 2 runs (8 atoms, 4×4×4 k-mesh): 11 s (bands at 25 k-points) and 17 s (bands at 48 k-points) on 4 vCPUs (Intel Xeon).", "r²SCAN+SOC single point with band energies (8 atoms, 4×4×4 k-mesh, with a search for the band edges over many further k-points): 9 s on 16 vCPUs (AMD EPYC).", "Together these used 7.8 vCPU-minutes.", "Of these, the runs added for a study of the band edges with spin–orbit coupling (methods run: r²SCAN, r²SCAN+SOC) used 5.7 vCPU-minutes.", "A calculation may also rest on runs that weren't added for it."]}}